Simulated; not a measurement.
{"formula": "SrAl4O7", "space_group": "C2/c", "property": "point defect", "of": {"defect": "Li on Sr's site"}, "method": {"name": "r²SCAN supercell at one k-point, searched from several starting structures in PBEsol, corrected for its size, and set against HSE06's band edges", "program": "VASP 6.6.1, with our DFT code for the band edges and the permittivity, and pydefect 0.10.1 for the correction", "known_error": "Twenty-four acceptors' levels were 0.26 eV from measured ones on average, and mostly too deep, and localised holes were up to 0.8 eV too deep; formation energies were 0.5 eV off for Schottky and Frenkel pairs, nearly all in halides, and a like calculation of neutral oxygen vacancies was 0.8 eV off."}, "notes": ["Charges from +1 to −1 were calculated, in a supercell of 96 atoms whose images lie 10.6 Å apart. There, at one mean-value k-point, away from Γ, VASP relaxed eleven defect structures with PBEsol, and then, with r²SCAN, the best at each charge that the defect held. A relaxation stops, often at its first step in the second functional, once it is predicted to gain under 4 meV more in the first or 8 meV in the second, and that gain is counted. One that runs out of steps may have up to 50 meV left. The size correction (after Kumagai and Oba) uses a static permittivity of 5.8 to 9.1 by axis.", "The remaining notes are on the crystal's structure and ground state.", "The gap in r²SCAN is typically 20 to 30% too narrow, by our tests."], "caution": "Some of these results are doubtful; see the notes after them.", "structure": {"cell": {"a": 13.059, "b": 9.03, "c": 5.549, "beta": 106.18}, "sites": [["Sr", "4e", 0, 0.1894, 0.25], ["Al", "8f", 0.1215, 0.4402, 0.7654], ["Al", "8f", 0.1685, 0.0867, 0.7942], ["O", "4e", 0, 0.475, 0.25], ["O", "8f", 0.119, 0.0377, 0.045], ["O", "8f", 0.1249, 0.259, 0.6704], ["O", "8f", 0.1903, 0.445, 0.0971]], "relaxed_in": "r²SCAN", "starting_structure": "a measured one from the Crystallography Open Database"}, "values": {"host_band_gap_eV": 5.55, "stable_charges": [0, -1], "further_charges_may_be_stable": true, "transition_levels": [{"charges": "0/-1", "above_valence_band_eV": 1.67, "below_conduction_band_eV": 3.87, "kind": "hole localised at the defect"}], "formation_energy_with_fermi_level_at_valence_band_top_eV": {"0": 2.64, "-1": 4.31}, "formation_energy_with_fermi_level_in_mid_gap_eV": 1.54, "growth_for_these_energies": {"favours_the_defect": "most", "chemical_potentials_from_elements_at_0_K_eV": {"Li": -3.28, "Sr": -5.7}, "in_equilibrium_with": ["the phases into which the crystal would decompose, in its place", "O₂ gas at 1000 K and 1 bar", "solid SrAl₁₂O₁₉ from the Materials Project", "solid Sr₄Al₁₄O₂₅ from the Materials Project", "solid LiAl₅O₈ from the Materials Project"]}, "unpaired_electrons": {"0": 1, "-1": 0}, "capture_of_a_carrier": {"charge_before": 0, "captures": "electron", "zero_phonon_line_eV": 3.87, "relaxation_energy_eV": 1.46, "mean_phonon_energy_meV": 72, "huang_rhys_factor": 20.3, "classical_barrier_to_nonradiative_capture_eV": 1.0, "emission_peak_if_radiative_eV": 2.42, "emission_width_at_300_K_eV": 0.81}}, "ground_state": {"method": "r²SCAN", "program": "our DFT code", "energy_above_hull_meV_per_atom": 13, "magnetic_order": "none"}, "notes_on_the_results": {"notes": ["Aligned by the mean electrostatic potential, HSE06's valence-band top lies 0.84 eV below r²SCAN's, and its conduction-band bottom 0.23 eV above r²SCAN's, whose gap is 4.48 eV with the supercell's settings. Unless it is said below, a deep level stays put while those edges move, so its depth changes by that edge's shift.", "At the level (0/−1) the hole is localised on a single O (one with 2 Al and 1 Li neighbours). Its energy is taken from the orbital that it empties, in the distorted cell with that orbital filled, since r²SCAN would spread it out, and moves with the valence-band top from r²SCAN to HSE06. It isn't known whether the defect can turn positive, since no starting structure put a second hole into the first one's distortion.", "At a charge of −1, it has 3 O at 2.06 to 2.33 Å, where Sr had 7 O at 2.53 to 2.81 Å (of which 4 O are now 2.88 to 3.41 Å away), and lies 0.5 Å off the site. At a charge of 0 the defect has the localised hole. 71% of its orbital is on one O, with 25% in all on two more O nearby. The first O's 2 bonds to Al, of 1.74 Å, lengthen by 0.05 Å, and its bond to Li, of 2.06 Å, lengthens by 1.20 Å. The O moves 0.50 Å relative to those neighbours.", "These energies put the crystal 13 meV per atom above its competing phases of other formulas, which is within the functional's error, so it is taken as level with them, which narrows the chemical potentials' range or fixes them.", "At a charge of 0 the defect can capture an electron from the conduction-band bottom, which frees 3.87 eV. The atoms then move, by 4.4 amu^½ Å in mass-weighted distance, and give 1.46 eV to phonons, so the emission peaks at 2.42 eV. Of that relaxation, 0.40 eV is the correction for the cell's size, mostly for the ions' polarisation beyond it. The motion and its forces are only those within the cell. By the forces that set off that motion, the phonons' mean energy is 72 meV, and so the Huang–Rhys factor is 20. That makes the band 0.76 eV wide at half its height in the cold, and 0.81 eV at 300 K. The two states' parabolas cross 1.00 eV up, which is the classical barrier to capture without light. Any error in HSE06's gap passes into these energies. Stiff modes rule the phonons' mean energy, so the Huang–Rhys factor is a lower bound. In our tests in GaN, this method's emission peaks were 0.15 to 0.9 eV too low.", "By this method a hole also traps itself in the perfect crystal, by 0.90 eV, so no more than the rest of its depth binds it to the defect.", "With the Fermi level at the valence-band top, the formation energy is 4.90 eV at a charge of +1. By these runs that charge is never stable, and in a larger cell the defect may not keep it.", "O₂ is taken as no richer than at 1000 K and 1 bar, and all else is at 0 K. With the Fermi level less than 1.24 eV below the conduction-band bottom its energy is below zero, so it would form until it had pushed the Fermi level back.", "Only the nearest neighbours are listed, so longer bonds may be left out. HSE06 often makes so wide a gap too narrow, by a few tenths of an eV or, in the widest, by over 2 eV, so levels may lie further from one edge or both than is given, and one just inside the true gap may be missed. The edges' error also passes into the formation energies of charged states, and of those with a shallow or localised carrier."]}, "run_times": {"this_property": ["Our DFT code, r²SCAN single point (24 atoms, 32 k-points): 7 s on 4 vCPUs (AMD EPYC 9R45).", "Our DFT code, HSE06 single point (24 atoms, 24 k-points): 47 s on 16 vCPUs (AMD EPYC).", "Our DFT code, r²SCAN single point with band energies (24 atoms, 60 k-points, bands at 4 k-points): 12 s on 4 vCPUs (AMD EPYC).", "Our DFT code, r²SCAN DFPT Γ-point phonons, permittivity and Born charges with their ground state (24 atoms, 32 k-points, further k-points of its own for the field's response): 2.1 min on 4 vCPUs (Intel Xeon 6975P-C).", "pydefect, finite-size charge corrections, 18 runs: 2 to 4 s each on 4 vCPUs, summing to 46 s.", "Its runs, timed or not, include those on the perfect crystal, and any on an element, but not those behind its hull of competing phases."]}}